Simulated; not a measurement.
{"formula": "Ba2CoIr", "space_group": "R3m", "property": "magnetocrystalline anisotropy and orbital moments", "method": {"name": "r²SCAN with spin–orbit coupling, in the projected form, by second variation, summed by tetrahedra", "program": "dft", "known_error": "On 20 ferromagnetic metals in our tests, given their measured structures and orders, it had the measured easy direction for 16 and the anisotropy constant within a factor of two for 10, but another order can reverse its sign. r²SCAN has no unique form for spins that can tilt. On 60 random magnets with small cells, in the DFT code but with smearing, older PAW data and coarser k-meshes, the spin–orbit part in its multicollinear form, which we trust less, differed from the projected form's by a median of 21%, and had the other sign for 6. In the projected form, second variation came within 10% of self-consistent runs for 56 of the 58 of those that had both."}, "notes": ["The anisotropy field is 2K/M, the magnetic hardness is √(K/μ₀M²), and the bound on the energy product is for a coercivity as large as that field.", "With so heavy an element, second variation can be a third off a self-consistent result.", "The anisotropy is for 0 K, and includes the dipolar energy. We haven't tested the orbital moments against measurements.", "The remaining notes are on the crystal's structure and ground state.", "r²SCAN puts the magnetic metals Cr, Fe and Co too low in energy beside many of their compounds, so one that has been made can seem unstable, most of all where that element is among its competing phases.", "r²SCAN+rVV10 can give a metal moments that are too large, or that the real one lacks, and can choose the wrong order."], "values": {"anisotropy_constant_MJ_per_m3": 2.2, "anisotropy_energy_meV_per_magnetic_atom": 1.8, "easy_axis": "c", "direction_is_clear_of_the_k_point_error": true, "anisotropy_field_T": 27, "magnetic_hardness_parameter": 8.07, "bound_on_the_energy_product_kJ_per_m3": 8, "spin_magnetisation_T": 0.21, "orbital_moments_μB": {"spins along c": {"Co": 0.119, "Ir": -0.007}, "spins along a": {"Co": 0.066, "Ir": 0.093}}}, "structure": {"cell": {"a": 4.218, "c": 25.637}, "sites": [["Ba", "3a", 0, 0, 0], ["Ba", "3a", 0, 0, 0.1694], ["Co", "3a", 0, 0, 0.4179], ["Ir", "3a", 0, 0, 0.7515]], "relaxed_in": "r²SCAN+rVV10", "starting_structure": "a calculated one from the Alexandria database"}, "ground_state": {"method": "r²SCAN+rVV10", "program": "dft", "energy_above_hull_meV_per_atom": 106, "magnetic_order": "ferromagnetic"}, "notes_on_the_results": {"notes": ["Spin–orbit coupling is added to the collinear state by second variation. In r²SCAN the spin moments within atomic spheres are Co 1.72, Ir 0.40 μB. The magnetic atoms are taken to be those of Co.", "The easy axis is c. Spins at right angles to it, along a, cost 1.81 meV per magnetic atom more, so K = 2.20 MJ/m³, to within about 0.05 from the k-points and how they are summed.", "In meV per magnetic atom, the energy along a less that along c is made of +1.81 from spin–orbit coupling in second variation with smearing, +0.02 from removing the smearing and −0.02 from the dipolar fields between the atoms (without a sample's shape). Half the change in each element's spin–orbit energy is Ba −0.29, Co −0.90, Ir +2.68. That splits what two elements cause together equally between them, and would add up to the first part if second order were exact.", "Orbital moments are means over a site's atoms, projected on orthogonalised (Löwdin) atomic orbitals, in second variation, and positive where parallel to the atom's spin.", "The dipolar part is summed over the spin density of the run without spin–orbit coupling. It leaves out each atom's field on itself, taking an atom to be all the points that lie nearest to it.", "In its projected form, r²SCAN sees the spin density only along the direction that is being tested, so a tilt of the spins away from that direction has no exchange field.", "The finest k-mesh has 3,136 points. The directions' energies are summed on it by tetrahedra, which have no smearing but converge more slowly with the k-mesh. The density, the spin and orbital moments and the elements' shares have a Gaussian smearing of 0.1 eV. The PAW data and the cutoff, of 627 eV, are the defaults of the DFT code."]}, "run_times": {"this_property": ["r²SCAN single point (4 atoms, 392 k-points, spin-polarised): 57 s on 4 vCPUs (Intel Xeon).", "NumPy and SciPy, dipolar sum over the spin density: 2 s on 4 vCPUs (Intel Xeon).", "r²SCAN single point with force-theorem magnetic anisotropy, continued from the converged state, 2 runs (4 atoms, 392 k-points, spin-polarised): 97 s and 4.0 min (3,136-point k-mesh for the non-self-consistent bands) on 4 vCPUs (Intel Xeon).", "Together these used 27 vCPU-minutes."]}}